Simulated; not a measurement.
{"formula": "CaRh2Al9", "space_group": "P6/mmm", "property": "electric field gradients and quadrupole couplings", "method": {"name": "r²SCAN", "program": "dft", "known_error": "In our tests on 74 crystals, 83 quadrupole couplings of various elements lay typically 10% from the measured ones, and within 25% four times in five, though small ones can be far off."}, "notes": ["The gradients are for atoms at rest. Vzz is the tensor's principal value of largest size. A coupling is the size of eQVzz/h, for the isotope's tabulated quadrupole moment Q (Stone, IAEA, INDC(NDS)-0833, 2021). A site's number counts its element's sites in the structure's order."], "caution": "Some of these results are doubtful; see the notes after them.", "structure": {"cell": {"a": 8.069, "c": 3.915}, "sites": [["Ca", "1a", 0, 0, 0], ["Rh", "2c", "1/3", "2/3", 0], ["Al", "3f", 0.5, 0, 0], ["Al", "6m", 0.2089, 0.4178, 0.5]], "relaxed_in": "r²SCAN", "starting_structure": "a calculated one from the Alexandria database"}, "values": {"sites": {"Ca": {"Vzz_1e21_V_per_m2": -0.83, "asymmetry": 0.0, "isotope": "43Ca", "quadrupole_coupling_size_MHz": 0.817, "highest_NQR_line_MHz": 0.175}, "Rh": {"Vzz_1e21_V_per_m2": -2.2, "asymmetry": 0.0}, "Al1": {"Vzz_1e21_V_per_m2": -6.31, "asymmetry": 0.38, "Vzz_axis": "at right angles to c (towards a neighbouring Rh)", "isotope": "27Al", "quadrupole_coupling_size_MHz": 22.4, "highest_NQR_line_MHz": 6.54}, "Al2": {"Vzz_1e21_V_per_m2": -0.57, "asymmetry": 0.47, "Vzz_axis": "along c", "isotope": "27Al", "quadrupole_coupling_size_MHz": 2.01, "highest_NQR_line_MHz": 0.579}}}, "ground_state": {"method": "r²SCAN", "program": "dft", "energy_above_hull_meV_per_atom": 58, "magnetic_order": "none"}, "notes_on_the_results": {"notes": ["By Löwdin's projections, Al1's p orbital along the axis of Vzz holds 0.85 electrons, and the two across it 0.62 each on average; Al2's p orbital along the axis of Vzz holds 0.74 electrons, and the two across it 0.75 each on average. These counts move charge from anions to cations, so they compare only between sites with like neighbours, and to about 0.03 electron. In our tests such counts followed large changes of a gradient, but not always those of about 10%.", "At Ca and Rh, a coarser mesh of k-points may change the gradient by up to a quarter, or by 0.04 × 10²¹ V/m² where it is small."]}, "run_times": {"this_property": ["r²SCAN single point with electric field gradients (12 atoms, 1,024 k-points): 5 s on 16 vCPUs (AMD EPYC).", "r²SCAN single point with electric field gradients (12 atoms, 468 k-points): 7 s on 4 vCPUs (AMD EPYC).", "r²SCAN single point (12 atoms, 468 k-points): 19 s on 4 vCPUs (Intel Xeon).", "Together these used 3.1 vCPU-minutes."]}}